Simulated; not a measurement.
{"formula": "CoPdTe6", "space_group": "P-1", "property": "electric field gradients and quadrupole couplings", "method": {"name": "r²SCAN", "program": "our DFT code", "known_error": "In our tests on 74 crystals, 83 quadrupole couplings of various elements lay typically 10% from the measured ones, and within 25% four times in five, though small ones can be far off."}, "notes": ["The gradients are for atoms at rest. Vzz is the tensor's principal value of largest size. A coupling is the size of eQVzz/h, for the isotope's tabulated quadrupole moment Q (Stone, IAEA, INDC(NDS)-0833, 2021). A site's number counts its element's sites in the structure's order.", "Spin–orbit coupling is left out, which can move the gradients at and beside Te. In our tests it moved some heavy elements' by next to nothing, and Bi's in Bi₂Se₃ by over half.", "The gradient at Pd is what is left of large parts that cancel. In our repeats of gradients over 0.3 × 10²¹ V/m² that passed our other checks, our DFT code's and VASP's sizes differed by over a quarter at 3 of 36 sites of Pd and 12 of 55 of Pt."], "caution": "Some of these results are doubtful; see the notes after them.", "values": {"sites": {"Co": {"Vzz_1e21_V_per_m2": -1.17, "asymmetry": 0.85, "Vzz_axis": "at 47° to its shortest bond (to Te)", "isotope": "59Co", "quadrupole_coupling_size_MHz": 11.9, "highest_NQR_line_MHz": 2.35}, "Pd": {"Vzz_1e21_V_per_m2": 1.31, "asymmetry": 0.17, "isotope": "105Pd", "quadrupole_coupling_size_MHz": 20.8, "highest_NQR_line_MHz": 6.21}, "Te1": {"Vzz_1e21_V_per_m2": -39.4, "asymmetry": 0.92}, "Te2": {"Vzz_1e21_V_per_m2": -29.1, "asymmetry": 0.99}, "Te3": {"Vzz_1e21_V_per_m2": -41.5, "asymmetry": 0.9}}}, "structure": {"cell": {"a": 6.438, "b": 6.527, "c": 6.616, "alpha": 61.23, "beta": 60.93, "gamma": 86.94}, "sites": [["Co", "1a", 0, 0, 0], ["Pd", "1e", 0.5, 0.5, 0], ["Te", "2i", 0.1937, 0.4149, 0.8577], ["Te", "2i", 0.2741, 0.7955, 0.1719], ["Te", "2i", 0.283, 0.0824, 0.5125]], "relaxed_in": "r²SCAN", "starting_structure": "a calculated one from the Alexandria database"}, "ground_state": {"method": "r²SCAN", "program": "our DFT code", "energy_above_hull_meV_per_atom": 92, "magnetic_order": "none"}, "notes_on_the_results": {"notes": ["By Löwdin's projections, Co's d orbitals hold 7.99 electrons, and dxy + dx²−y² − (dxz + dyz)/2 − dz² is −0.04, with z along the axis of Vzz. These counts move charge from anions to cations, so they compare only between sites with like neighbours, and to about 0.03 electron. A positive imbalance makes Vzz more positive, but uneven p orbitals, which aren't counted, often outweigh it.", "At Pd, Te1, Te2 and Te3, a coarser mesh of k-points may change the gradient by up to a quarter, or by 0.04 × 10²¹ V/m² where it is small.", "Where the asymmetry is near 1, Vzz's sign and axis say little.", "The remaining notes are on the crystal's structure and ground state.", "The crystal's relaxation began in space group R-3 with 8 atoms in the primitive cell, and didn't keep that symmetry."]}, "run_times": {"this_property": ["Our DFT code, r²SCAN single point with electric field gradients (8 atoms, 2,028 k-points): 2.8 min on 16 vCPUs (Intel Xeon).", "Our DFT code, r²SCAN single point with electric field gradients (8 atoms, 10×10×10 k-mesh): 2.4 min on 4 vCPUs (Intel Xeon).", "Our DFT code, r²SCAN single point (8 atoms, 504 k-points): 6.1 min on 4 vCPUs (Intel Xeon).", "Together these used 79 vCPU-minutes."]}}